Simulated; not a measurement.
{"material": "amorphous SiO₂/largely crystalline HfO₂ with an oxide layer of 75% Li and 25% Pr", "family": "dipole layers between amorphous silica and largely crystalline hafnia", "design": {"dopant": "Pr", "codopant": "Li", "share": 75}, "added_cations_1e14_per_cm2": {"Li": 5.44, "Pr": 1.81}, "method": "Learned potentials made this structure. NEP89 quenched the two films, and PET-MAD relaxed them, and then, with every mass set to 25 u, melted the middle of the stack at 5000 K, held it at 3200 K for 4.5 ps, cooled it to 1400 K in 9 ps and then to 100 K, and relaxed it. r²SCAN in our DFT code at 500 eV (PAW, Γ point, dipole correction) then relaxed it for up to 12 steps, towards 0.12 eV/Å. Atoms tagged 0 stayed where the potentials put them, and those tagged 2 moved as one body. The undoped stacks' and crystalline oxides' values were calculated beforehand in our DFT code, with the same PAW files. A threshold shift is the vacuum step of a blank, which is the same stack with a layer of HfO₂, less this stack's. The learned potential is poor for open 4f shells, so it melted La in place of Pr, and only the DFT relaxation tells the two apart. There Pr is trivalent, with its 4f electrons held in the core, so their levels are left out of the gap.", "check_against_measurements": "This method missed its check: for six elements, differences between mean shifts were 0.32 V off, where 0.25 was allowed and predicting no change gives 0.44. That supports a large change's direction, and not its size. The other quantities are unchecked. No measured shift was compared for Li. No measured shift was compared for Pr.", "limits": "There is no silicon channel, gate metal or fixed charge, and the layer was put at the interface by hand. The potentials have no explicit long-range electrostatics. PET-MAD's energies favour large dipoles more than r²SCAN's do, so it probably exaggerates differences between layers. The slab's free faces can set its gap. The melt's height is fixed by an assumed volume for each oxide, which the added thickness mostly repeats.", "note": "This is one small glass. Its step scatters from glass to glass by 0.6 to 1.2 V, depending on the layer, so only the mean of many is a prediction. A state's shares are as our DFT code divides it among the atoms, and another division would give other shares.", "caution": "Some of these results are doubtful; see the notes after them.", "zero_of_the_shifts": "The blank only adds HfO₂ to HfO₂, which should shift nothing, yet its vacuum step lies 0.26 ± 0.05 V from that of the stack with no layer, for an unknown cause. So the zero of these shifts is unsure by about that much, and those from the blank were mostly more negative than the measured ones.", "threshold_shift_of_all_cells_V": {"mean": -0.906, "standard_error": 0.068, "cells": 128, "mean_from_the_stack_with_no_layer": -0.641}, "r2SCAN": {"vacuum_step_hafnia_less_silica_eV": -0.286, "slab_gap_eV": 4.316, "highest_filled_state_shares": {"Si": 0.0, "O": 0.95, "Hf": 0.05, "Li": 0.0, "Pr": 0.0}, "lowest_empty_state_shares": {"Si": 0.09, "O": 0.59, "Hf": 0.22, "Li": 0.05, "Pr": 0.06}, "threshold_shift_V": -0.565, "largest_force_left_eV_per_angstrom": 0.051, "dopants": {"Li": {"effective_coordination_number": 3.0, "oxygen_bond_angstrom": 1.96, "share_of_its_oxygens_on_Si": 0.67, "share_of_its_oxygens_on_Hf": 0.67}, "Pr": {"effective_coordination_number": 5.05, "oxygen_bond_angstrom": 2.434, "share_of_its_oxygens_on_Si": 0.75, "share_of_its_oxygens_on_Hf": 0.5}}, "Si_O_Si_bridges": 40, "oxygens_on_one_Si": 16, "O_O_bonds": 0}, "structure_from_the_learned_potentials": {"cell_angstrom": [10.5, 10.5, 28.0], "elements": "Si O Si O O O O O O Si O O O O Si Si O Si O Si O O O O Si O Si Si O O Si O O Si Si Si O O O Si O Si O O O Si Si Si Si O O O O O O O O O O O Si Si O O Si O O Si O O O O O O O Hf Hf O O Hf O O O Hf O O Hf O Hf O O Hf O Hf O O Hf Hf O O Hf O O Hf O O O O Hf Hf Hf O O O O O Hf O Hf O O O O O O O O Hf Hf O O O Hf Hf Hf O O O O O O Hf Hf O Li Pr O Li O O O Li Li Pr Li O Li O", "tags": "00010100001101010001111001111001111101100101001000011001000111011110001111212111112121212121211111221211212122221112212222211211122122121222122211111111111111", "positions_angstrom": [[9.522, 5.212, 6.464], [1.116, 10.161, 7.675], [8.882, 2.516, 6.458], [0.91, 0.261, 12.048], [2.77, 6.05, 5.632], [8.586, 2.484, 12.64], [8.828, 3.955, 5.681], [6.67, 3.954, 9.03], [2.35, 8.626, 5.75], [1.227, 9.735, 6.085], [8.398, 0.225, 16.61], [8.872, 6.246, 12.439], [7.623, 1.512, 6.191], [4.587, 8.196, 10.189], [9.323, 7.994, 6.404], [3.421, 4.467, 9.192], [2.025, 3.406, 5.37], [4.542, 7.228, 8.915], [2.175, 1.933, 7.42], [2.455, 0.383, 11.482], [8.523, 1.024, 10.541], [0.153, 1.357, 9.099], [3.165, 1.563, 12.282], [5.944, 7.46, 8.096], [6.15, 8.318, 6.716], [1.504, 9.074, 14.138], [8.2, 6.364, 13.971], [9.43, 7.986, 9.456], [2.572, 0.63, 9.855], [8.635, 5.38, 7.832], [1.447, 2.0, 5.963], [5.591, 9.723, 12.213], [6.433, 2.378, 10.943], [4.165, 1.235, 16.18], [10.287, 6.816, 11.852], [1.928, 4.705, 11.804], [1.71, 0.561, 5.242], [4.245, 3.123, 9.562], [3.046, 9.418, 11.813], [3.375, 7.465, 6.2], [9.518, 6.581, 5.622], [8.087, 2.499, 11.163], [7.717, 8.217, 6.296], [4.425, 5.722, 9.547], [3.365, 7.484, 7.826], [2.111, 4.739, 6.346], [0.378, 9.669, 13.175], [8.258, 4.146, 8.807], [6.875, 0.624, 7.357], [3.033, 4.495, 7.641], [9.944, 7.774, 7.91], [3.426, 10.214, 16.372], [1.126, 6.044, 12.299], [5.924, 9.937, 6.809], [8.842, 2.826, 8.055], [9.951, 9.505, 9.811], [4.935, 7.755, 5.745], [0.576, 4.932, 6.844], [10.242, 9.147, 5.716], [10.32, 6.861, 10.243], [9.335, 0.398, 9.273], [5.792, 2.68, 9.467], [5.98, 1.523, 8.349], [7.978, 7.989, 10.144], [4.465, 8.623, 11.784], [8.733, 3.803, 10.345], [5.758, 1.07, 16.422], [1.67, 0.915, 8.573], [10.326, 1.927, 6.086], [8.086, 10.448, 8.202], [2.175, 4.675, 10.191], [4.555, 7.28, 12.668], [8.389, 2.967, 15.356], [0.465, 10.283, 16.303], [1.481, 4.695, 22.753], [10.281, 0.0, 18.154], [8.486, 6.14, 21.223], [8.59, 1.02, 19.082], [7.0, 6.224, 16.848], [10.268, 6.984, 18.553], [2.115, 4.541, 15.101], [10.224, 4.796, 17.733], [6.729, 2.304, 20.747], [9.372, 3.125, 18.679], [1.474, 2.252, 22.691], [9.456, 8.717, 18.272], [3.23, 3.547, 22.33], [1.422, 0.771, 19.142], [6.731, 3.554, 22.334], [1.582, 6.3, 19.126], [4.984, 9.946, 22.75], [3.297, 7.326, 18.528], [10.228, 7.547, 20.732], [1.887, 8.84, 16.076], [6.801, 8.996, 17.733], [0.749, 2.056, 14.497], [7.057, 4.309, 16.226], [3.249, 0.058, 18.529], [6.734, 10.274, 20.937], [8.487, 9.952, 22.748], [6.835, 0.428, 17.968], [3.234, 5.018, 20.938], [4.98, 6.245, 19.023], [6.711, 7.205, 18.53], [10.23, 10.273, 20.926], [3.274, 7.252, 16.446], [3.229, 2.297, 20.742], [8.46, 6.284, 19.137], [4.984, 0.889, 21.228], [10.234, 8.801, 22.316], [1.482, 0.886, 21.215], [10.222, 2.301, 20.736], [1.806, 8.905, 18.179], [0.548, 7.11, 16.527], [7.604, 3.424, 17.991], [8.482, 2.259, 22.699], [4.984, 6.136, 21.226], [10.218, 2.064, 17.318], [3.235, 8.799, 22.32], [6.744, 7.552, 20.741], [3.237, 7.546, 20.737], [3.236, 10.27, 20.929], [4.978, 4.698, 22.758], [10.274, 8.366, 12.372], [9.552, 10.404, 13.776], [1.483, 7.504, 22.685], [5.081, 0.909, 19.119], [0.447, 5.248, 15.938], [9.561, 1.356, 15.407], [8.493, 7.508, 22.698], [6.733, 5.025, 20.944], [3.905, 1.792, 14.7], [8.482, 0.893, 21.221], [1.483, 6.132, 21.219], [2.388, 2.855, 13.852], [4.977, 2.254, 22.703], [9.394, 5.584, 14.816], [4.989, 7.505, 22.696], [8.483, 4.702, 22.755], [10.232, 5.019, 20.934], [5.171, 4.184, 15.925], [6.739, 8.802, 22.326], [10.229, 3.548, 22.326], [1.485, 9.946, 22.74], [8.012, 8.861, 16.061], [7.82, 9.207, 12.113], [1.109, 3.425, 12.285], [10.432, 2.003, 12.576], [3.414, 1.912, 17.444], [7.865, 7.908, 14.219], [3.343, 4.611, 12.642], [4.184, 2.772, 18.941], [4.599, 5.756, 11.596], [4.318, 5.861, 14.763], [8.432, 3.861, 13.743], [4.376, 8.908, 18.718], [4.777, 0.936, 13.043], [6.983, 5.3, 14.163]]}, "structure_after_r2SCAN": {"cell_angstrom": [10.5, 10.5, 28.0], "elements": "Si O Si O O O O O O Si O O O O Si Si O Si O Si O O O O Si O Si Si O O Si O O Si Si Si O O O Si O Si O O O Si Si Si Si O O O O O O O O O O O Si Si O O Si O O Si O O O O O O O Hf Hf O O Hf O O O Hf O O Hf O Hf O O Hf O Hf O O Hf Hf O O Hf O O Hf O O O O Hf Hf Hf O O O O O Hf O Hf O O O O O O O O Hf Hf O O O Hf Hf Hf O O O O O O Hf Hf O Li Pr O Li O O O Li Li Pr Li O Li O", "tags": "00010100001101010001111001111001111101100101001000011001000111011110001111212111112121212121211111221211212122221112212222211211122122121222122211111111111111", "positions_angstrom": [[9.522, 5.212, 6.464], [1.116, 10.161, 7.675], [8.882, 2.516, 6.458], [1.032, 0.224, 12.023], [2.77, 6.05, 5.632], [8.656, 2.44, 12.618], [8.828, 3.955, 5.681], [6.67, 3.954, 9.03], [2.35, 8.626, 5.75], [1.227, 9.735, 6.085], [8.62, 0.165, 16.555], [8.999, 6.193, 12.401], [7.623, 1.512, 6.191], [4.623, 8.185, 10.185], [9.323, 7.994, 6.404], [3.433, 4.452, 9.188], [2.025, 3.406, 5.37], [4.542, 7.228, 8.915], [2.175, 1.933, 7.42], [2.565, 0.359, 11.448], [8.535, 1.005, 10.53], [0.16, 1.361, 9.101], [3.301, 1.551, 12.204], [5.944, 7.46, 8.096], [6.15, 8.318, 6.716], [1.647, 8.999, 14.092], [8.347, 6.335, 13.936], [9.48, 7.981, 9.472], [2.61, 0.602, 9.819], [8.635, 5.38, 7.832], [1.447, 2.0, 5.963], [5.724, 9.677, 12.203], [6.463, 2.369, 10.943], [4.375, 1.093, 16.104], [10.395, 6.79, 11.817], [2.018, 4.669, 11.8], [1.71, 0.561, 5.242], [4.262, 3.113, 9.554], [3.18, 9.417, 11.815], [3.375, 7.465, 6.2], [9.518, 6.581, 5.622], [8.119, 2.483, 11.154], [7.717, 8.217, 6.296], [4.424, 5.718, 9.532], [3.365, 7.484, 7.826], [2.111, 4.739, 6.346], [0.52, 9.622, 13.151], [8.258, 4.146, 8.807], [6.875, 0.624, 7.357], [3.033, 4.495, 7.641], [9.944, 7.774, 7.91], [3.67, 10.058, 16.28], [1.239, 6.028, 12.269], [5.924, 9.937, 6.809], [8.842, 2.826, 8.055], [9.994, 9.508, 9.795], [4.935, 7.755, 5.745], [0.576, 4.932, 6.844], [10.242, 9.147, 5.716], [10.412, 6.858, 10.208], [9.345, 0.386, 9.267], [5.808, 2.674, 9.476], [5.98, 1.523, 8.349], [8.052, 7.982, 10.198], [4.583, 8.594, 11.787], [8.746, 3.796, 10.337], [5.969, 0.944, 16.339], [1.67, 0.915, 8.573], [10.326, 1.927, 6.086], [8.086, 10.448, 8.202], [2.179, 4.628, 10.174], [4.664, 7.245, 12.66], [8.704, 2.984, 15.338], [0.707, 10.189, 16.285], [1.737, 4.562, 22.696], [10.526, -0.106, 18.132], [8.742, 6.007, 21.166], [8.84, 0.914, 19.036], [7.23, 6.166, 16.82], [10.512, 6.856, 18.502], [2.309, 4.472, 15.046], [10.41, 4.7, 17.672], [6.986, 2.172, 20.69], [9.581, 3.026, 18.65], [1.731, 2.119, 22.633], [9.732, 8.598, 18.184], [3.486, 3.414, 22.272], [1.692, 0.608, 19.091], [6.987, 3.421, 22.276], [1.828, 6.16, 19.068], [5.24, 9.813, 22.693], [3.546, 7.162, 18.453], [10.484, 7.414, 20.675], [2.096, 8.724, 16.02], [7.076, 8.961, 17.749], [0.963, 1.944, 14.454], [7.271, 4.262, 16.214], [3.513, -0.109, 18.468], [6.99, 10.141, 20.879], [8.743, 9.819, 22.69], [7.069, 0.393, 17.917], [3.49, 4.885, 20.881], [5.236, 6.115, 18.973], [6.936, 7.152, 18.503], [10.487, 10.14, 20.869], [3.519, 7.126, 16.364], [3.485, 2.164, 20.685], [8.688, 6.191, 19.084], [5.24, 0.756, 21.17], [10.49, 8.668, 22.259], [1.738, 0.753, 21.158], [10.479, 2.168, 20.679], [2.079, 8.75, 18.111], [0.8, 6.976, 16.463], [7.815, 3.266, 17.933], [8.738, 2.126, 22.642], [5.24, 6.004, 21.169], [10.467, 1.977, 17.304], [3.492, 8.667, 22.263], [7.0, 7.42, 20.684], [3.494, 7.413, 20.68], [3.492, 10.137, 20.872], [5.234, 4.565, 22.701], [10.382, 8.34, 12.337], [9.702, 10.366, 13.756], [1.74, 7.371, 22.628], [5.318, 0.784, 19.058], [0.606, 5.135, 15.868], [9.787, 1.311, 15.416], [8.75, 7.376, 22.641], [6.989, 4.892, 20.887], [4.075, 1.685, 14.64], [8.738, 0.76, 21.164], [1.739, 5.999, 21.162], [2.566, 2.78, 13.816], [5.233, 2.122, 22.646], [9.56, 5.605, 14.781], [5.245, 7.372, 22.639], [8.74, 4.57, 22.697], [10.489, 4.886, 20.876], [5.404, 4.078, 15.906], [6.995, 8.669, 22.269], [10.486, 3.416, 22.268], [1.741, 9.813, 22.683], [8.216, 8.8, 16.075], [7.97, 9.227, 12.175], [1.21, 3.397, 12.312], [10.531, 1.97, 12.554], [3.625, 1.743, 17.379], [8.007, 7.881, 14.175], [3.467, 4.586, 12.573], [4.316, 2.651, 18.879], [4.695, 5.739, 11.564], [4.479, 5.761, 14.713], [8.592, 3.832, 13.707], [4.647, 8.736, 18.641], [4.89, 0.85, 13.0], [7.144, 5.257, 14.134]]}, "notes_on_the_results": {"known_limit": "Where our DFT code holds a lanthanide's 4f shell in the core, it uses pslibrary's PAW files with an added f projector. That projector was set by agreement with VASP, so a repeat in VASP isn't wholly independent. "}, "run_times": ["melt and quench of 2 cells with the learned potential PET-MAD, 64 runs (158 atoms): 2,025 to 6,160 s each on 4 vCPUs (AMD EPYC, Intel Xeon).", "r²SCAN relaxation in our DFT code, 128 runs (158 atoms): 114 to 981 s each on 16 vCPUs (AMD EPYC, Intel Xeon).", "HSE06 single point in our DFT code, 4 runs (158 atoms): 711 to 928 s each on 16 vCPUs (Intel Xeon)."]}